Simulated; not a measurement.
{"formula": "Eu2Sn", "space_group": "P6_3/mmc", "property": "magnetic ground state among collinear orders", "method": {"name": "r²SCAN", "program": "dft", "known_error": "On compounds whose moments are Eu's in our tests, it told rightly whether a magnet has a net moment or is an antiferromagnet in 40 of 65, gave a net moment to 25 of the 51 antiferromagnets, and gave moments to all 6 that have no magnetic order. Its competing phases and elements may have used any of our builds. Put on one zero, their energies agreed within 0.13 meV per atom in nine of ten, but about one magnetic run in fifty ended in another state."}, "notes": ["The moments are spins alone, and a site's is that within a sphere whose radius is about 0.4 of its atom's shortest bond.", "A label such as Eu1 counts that element's sites, in the structure's order.", "The values with spin–orbit coupling rest on a further run, with no atom moved and the spins started along c. All the others leave it out.", "The polarisation is averaged over about 0.1 eV.", "Eu's filled 4f levels lie too high, and can add states of one spin at the Fermi level, so the polarisation may be far too large.", "r²SCAN puts Eu's filled 4f levels too high, which narrows the gap of a compound of divalent Eu or closes it, and its volume can be 5% too small.", "r²SCAN can choose the wrong magnetic order in a metal."], "caution": "Some of these results are doubtful; see the notes after them.", "values": {"magnetic_order": "ferromagnetic", "kind_of_order_is_decided_in_this_method": false, "net_moment_μB_per_formula_unit": 14.04, "magnetisation_T": 1.69, "site_moments_μB": {"Eu1": 7.04, "Eu2": 6.85, "Sn": -0.18}, "spin_polarisation_at_fermi_level_percent": 86, "with_spin_orbit": {"sizes_of_spin_moments_μB": {"Eu": {"from": 6.81, "to": 7.01}, "Sn": 0.18}, "net_spin_moment_μB_per_formula_unit": 13.99}, "without_it_on_the_same_k_points": {"sizes_of_spin_moments_μB": {"Eu": {"from": 6.84, "to": 7.04}, "Sn": 0.18}, "net_spin_moment_μB_per_formula_unit": 14.04}, "list_of_orders": [{"order": "parallel spins", "energy_meV_per_magnetic_atom": 0}, {"order": "spins opposed in none of the Eu1–Eu1 pairs at 3.60 Å, 1/3 of the Eu1–Eu2 pairs at 3.69 Å and 2/3 of the Eu2–Eu2 pairs at 4.83 Å", "energy_meV_per_magnetic_atom": 4.1}, {"order": "spins opposed in none of the Eu1–Eu1 pairs at 3.60 Å, 1/3 of the Eu1–Eu2 pairs at 3.69 Å and 1/3 of the Eu2–Eu2 pairs at 4.83 Å", "energy_meV_per_magnetic_atom": 8.4}, {"order": "spins opposed in all of the Eu1–Eu1 pairs at 3.60 Å, half of the Eu1–Eu2 pairs at 3.69 Å and 1/3 of the Eu2–Eu2 pairs at 4.83 Å", "energy_meV_per_magnetic_atom": 45}]}, "structure": {"cell": {"a": 5.571, "c": 7.193}, "sites": [["Eu", "2a", 0, 0, 0], ["Eu", "2c", "1/3", "2/3", 0.25], ["Sn", "2d", "1/3", "2/3", 0.75]], "relaxed_in": "r²SCAN", "starting_structure": "a calculated one from the Open Quantum Materials Database"}, "ground_state": {"method": "r²SCAN", "program": "dft", "energy_above_hull_meV_per_atom": 0}, "notes_on_the_results": {"notes": ["By their coarse meshes of k-points, the list's energies can be several meV off.", "The magnetic order is undecided, since the lowest states are too close to rank with confidence. One of them has opposed spins and no net moment, and the values are for another.", "This is the lowest state found from ten collinear starts. The list's distances and energies, per Eu, are from rougher runs with fewer k-points, on the structure relaxed from parallel spins. With the two compared states relaxed and with the full k-points, the best other state lies 1.3 meV per Eu higher. The list leaves out further states, from +21 up.", "Spin–orbit coupling takes the ground state's density of states at the Fermi level from 0.39 to 0.79 per eV per atom. So large a change may come from a sharp peak, and is then unreliable."]}}